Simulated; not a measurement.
{"formula": "K2MgSiO4", "space_group": "Pca2_1", "property": "effective masses", "method": {"name": "r²SCAN without spin–orbit coupling or phonons, as the bare bands' conductivity masses, averaged over each edge's carriers at 300 K", "program": "The DFT code and BoltzTraP2 26.3.1", "known_error": "We have no test on bands as narrow as its holes', whose masses depend strongly on the functional, and whose real carriers often hop as small polarons, while in our tests the electrons' masses of 12 semiconductors were 8% off HSE06's."}, "notes": ["A carrier's mass is the harmonic mean over directions.", "The distance to the next band is the least at one k-point, among the states within 0.1 eV of the edge.", "The remaining notes are on the crystal's structure and ground state.", "The gap in r²SCAN is typically 20 to 30% too narrow, by our tests."], "values": {"electron_mass_mₑ": 0.46, "electron_density_of_states_mass_mₑ": 0.46, "effective_density_of_conduction_states_at_300_K_per_cm3": 7.8e+18, "conduction_bottom_at": "Γ", "distance_to_the_next_conduction_band_eV": 0.6, "hole_mass_mₑ": 11, "hole_masses_by_direction_mₑ": {"along c": 8.2, "along a": 8.3, "along b": 36}, "hole_density_of_states_mass_mₑ": 12, "effective_density_of_valence_states_at_300_K_per_cm3": 9.9e+20, "valence_top_at": "Γ", "distance_to_the_next_valence_band_eV": 0.0}, "structure": {"cell": {"a": 10.944, "b": 5.45, "c": 15.606}, "sites": [["K", "4a", 0.0118, 0.0064, 0], ["K", "4a", 0.0123, 0.5048, 0.3764], ["K", "4a", 0.2351, 0.5546, 0.7529], ["K", "4a", 0.2393, 0.0463, 0.622], ["Mg", "4a", 0.0093, 0.5088, 0.1272], ["Mg", "4a", 0.2396, 0.0349, 0.8749], ["Si", "4a", 0.0071, 0.0097, 0.2496], ["Si", "4a", 0.235, 0.5299, 0.503], ["O", "4a", 0.0126, 0.28, 0.7255], ["O", "4a", 0.0227, 0.8249, 0.6644], ["O", "4a", 0.0854, 0.9182, 0.8281], ["O", "4a", 0.1051, 0.4127, 0.5359], ["O", "4a", 0.148, 0.0638, 0.2799], ["O", "4a", 0.1737, 0.559, 0.0853], ["O", "4a", 0.2066, 0.3455, 0.9309], ["O", "4a", 0.2084, 0.7988, 0.4602]], "relaxed_in": "r²SCAN", "starting_structure": "a calculated one from the Materials Project"}, "ground_state": {"method": "r²SCAN", "program": "dft", "energy_above_hull_meV_per_atom": 0, "magnetic_order": "none"}, "run_times": {"this_property": ["r²SCAN single point with band energies, 6 runs (64 atoms, 12 k-points): from 25 s (bands at 18 k-points) to 5.0 min (bands at 320 k-points) on 16 vCPUs (AMD EPYC), summing to 16 min.", "BoltzTraP2, band interpolation and Boltzmann transport (64 atoms, 26 bands, 325 irreducible k-points): 10 s on 4 vCPUs (Intel Xeon).", "Together these used 4.3 vCPU-hours."]}}